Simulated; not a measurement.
{"material": "amorphous SiO₂/largely crystalline HfO₂ with an oxide layer of 75% Lu and 25% Pm", "family": "dipole layers between amorphous silica and largely crystalline hafnia", "design": {"dopant": "Pm", "codopant": "Lu", "share": 75}, "added_cations_1e14_per_cm2": {"Lu": 5.44, "Pm": 1.81}, "method": "Learned potentials made this structure. NEP89 quenched the two films, and PET-MAD relaxed them, and then, with every mass set to 25 u, melted the middle of the stack at 5000 K, held it at 3200 K for 4.5 ps, cooled it to 1400 K in 9 ps and then to 100 K, and relaxed it. r²SCAN in our DFT code at 500 eV (PAW, Γ point, dipole correction) then relaxed it for up to 12 steps, towards 0.12 eV/Å. Atoms tagged 0 stayed where the potentials put them, and those tagged 2 moved as one body. The undoped stacks' and crystalline oxides' values were calculated beforehand in our DFT code, with the same PAW files. A threshold shift is the vacuum step of a blank, which is the same stack with a layer of HfO₂, less this stack's. The learned potential is poor for open 4f shells, so it melted La in place of Pm, and only the DFT relaxation tells the two apart. There Pm is trivalent, with its 4f electrons held in the core, so their levels are left out of the gap.", "check_against_measurements": "This method missed its check: for six elements, differences between mean shifts were 0.32 V off, where 0.25 was allowed and predicting no change gives 0.44. That supports a large change's direction, and not its size. The other quantities are unchecked. No measured shift was compared for Lu. No measured shift was compared for Pm.", "limits": "There is no silicon channel, gate metal or fixed charge, and the layer was put at the interface by hand. The potentials have no explicit long-range electrostatics. PET-MAD's energies favour large dipoles more than r²SCAN's do, so it probably exaggerates differences between layers. The slab's free faces can set its gap. The melt's height is fixed by an assumed volume for each oxide, which the added thickness mostly repeats.", "note": "This is one small glass. Its step scatters from glass to glass by 0.6 to 1.2 V, depending on the layer, so only the mean of many is a prediction. A state's shares are as our DFT code divides it among the atoms, and another division would give other shares.", "caution": "Some of these results are doubtful; see the notes after them.", "zero_of_the_shifts": "The blank only adds HfO₂ to HfO₂, which should shift nothing, yet its vacuum step lies 0.26 ± 0.05 V from that of the stack with no layer, for an unknown cause. So the zero of these shifts is unsure by about that much, and those from the blank were mostly more negative than the measured ones.", "threshold_shift_of_all_cells_V": {"mean": -0.288, "standard_error": 0.068, "cells": 128, "mean_from_the_stack_with_no_layer": -0.024}, "r2SCAN": {"vacuum_step_hafnia_less_silica_eV": -1.24, "slab_gap_eV": 4.345, "highest_filled_state_shares": {"O": 0.93, "Si": 0.01, "Hf": 0.01, "Pm": 0.01, "Lu": 0.04}, "lowest_empty_state_shares": {"O": 0.43, "Si": 0.01, "Hf": 0.42, "Pm": 0.08, "Lu": 0.06}, "threshold_shift_V": -0.704, "largest_force_left_eV_per_angstrom": 0.116, "dopants": {"Lu": {"effective_coordination_number": 5.02, "oxygen_bond_angstrom": 2.186, "share_of_its_oxygens_on_Si": 0.52, "share_of_its_oxygens_on_Hf": 0.52}, "Pm": {"effective_coordination_number": 6.56, "oxygen_bond_angstrom": 2.408, "share_of_its_oxygens_on_Si": 0.58, "share_of_its_oxygens_on_Hf": 0.42}}, "Si_O_Si_bridges": 40, "oxygens_on_one_Si": 16, "O_O_bonds": 0}, "structure_from_the_learned_potentials": {"cell_angstrom": [10.5, 10.5, 29.0], "elements": "O O O O O Si Si O Si Si Si Si O O O O O O Si O O O Si O Si Si O Si Si O O O O O O Si O O O O Si O O O O Si Si Si O O O Si Si Si O O O O O O O Si O O O Si O O Si Si O O Hf Hf O Hf Hf O Hf O O O O O Hf O O O O Hf O O Hf Hf Hf Hf Hf O Hf O O Hf Hf O O O O O O O O Hf O O Hf O Hf O O O O O Hf O O Hf O O O O O Hf O O O O Hf O Hf O O O Hf O O O Pm O O Lu Lu O Lu O O Lu O O O O Lu O Pm Lu", "tags": "11100010101011010011110001001100010111001110101101010011110111000111000021212112221112111112212111112221211122222222222121111112212221112112122211111111111111111111", "positions_angstrom": [[7.405, 0.472, 9.855], [1.135, 7.93, 9.494], [1.577, 9.519, 11.747], [3.056, 2.138, 5.256], [9.836, 2.84, 7.549], [6.588, 8.017, 8.506], [8.699, 6.469, 11.976], [6.633, 6.939, 7.302], [2.7, 8.236, 9.228], [5.746, 5.693, 6.814], [8.845, 2.922, 15.591], [9.728, 3.36, 5.995], [9.624, 9.618, 10.392], [7.537, 2.488, 14.708], [7.892, 8.933, 8.351], [6.939, 10.476, 14.093], [4.562, 0.267, 6.424], [6.863, 2.815, 7.489], [5.955, 6.272, 11.223], [10.318, 1.048, 11.992], [8.667, 2.646, 10.469], [6.31, 7.352, 9.997], [1.737, 2.535, 6.09], [1.404, 1.349, 7.166], [3.181, 6.99, 6.669], [0.621, 6.426, 9.879], [0.522, 5.616, 8.498], [4.098, 9.515, 7.29], [10.476, 9.925, 11.758], [4.075, 9.511, 12.905], [2.936, 9.624, 8.442], [5.341, 8.984, 8.179], [10.031, 4.957, 6.12], [9.975, 9.351, 13.152], [1.696, 6.51, 6.268], [10.209, 2.341, 10.962], [3.549, 8.31, 10.599], [2.865, 7.178, 12.726], [3.284, 7.019, 8.304], [5.412, 4.876, 8.175], [6.662, 1.555, 13.724], [0.524, 1.803, 9.647], [0.318, 3.592, 11.692], [1.871, 3.975, 6.858], [4.503, 5.529, 10.929], [6.883, 3.196, 5.894], [3.093, 5.793, 11.747], [4.684, 3.739, 16.902], [3.531, 8.483, 6.167], [2.882, 4.692, 12.902], [0.426, 2.668, 5.134], [2.96, 8.728, 12.068], [5.512, 3.273, 8.289], [0.095, 1.511, 8.121], [9.736, 6.511, 10.695], [9.653, 6.049, 13.275], [1.834, 5.786, 10.75], [4.96, 4.708, 15.597], [6.562, 4.777, 5.765], [6.917, 1.707, 12.113], [7.398, 5.515, 11.488], [8.625, 10.104, 9.191], [9.449, 0.382, 8.024], [4.343, 6.039, 6.089], [8.344, 2.953, 5.287], [7.203, 1.952, 10.538], [5.939, 2.736, 9.802], [5.518, 6.885, 12.676], [0.892, 5.282, 6.96], [4.426, 1.811, 6.047], [4.299, 2.592, 7.47], [5.72, 2.302, 5.199], [7.295, 1.907, 23.436], [0.398, 3.448, 19.64], [2.042, 0.764, 23.855], [1.805, 8.579, 16.896], [3.794, 1.914, 23.435], [5.587, 9.658, 20.169], [0.227, 8.28, 19.75], [2.039, 6.018, 23.863], [0.291, 3.167, 21.857], [9.042, 8.457, 23.805], [1.981, 7.359, 18.955], [2.332, 1.544, 14.13], [3.713, 3.384, 19.641], [5.546, 0.764, 23.859], [7.434, 5.2, 18.388], [3.912, 2.458, 16.301], [2.008, 2.694, 18.547], [9.104, 0.457, 18.348], [9.068, 9.636, 20.185], [0.289, 5.693, 22.049], [3.79, 7.168, 23.433], [2.066, 0.672, 18.665], [9.042, 9.825, 22.326], [7.199, 3.651, 19.528], [7.22, 8.225, 19.722], [5.461, 4.287, 20.287], [8.955, 5.933, 17.415], [9.063, 4.134, 20.224], [9.04, 6.016, 23.866], [0.291, 1.91, 23.436], [5.543, 9.828, 22.33], [5.668, 3.054, 18.034], [5.542, 6.02, 23.862], [2.008, 9.693, 20.227], [9.188, 1.757, 16.715], [3.674, 4.638, 17.896], [7.294, 0.442, 22.038], [5.541, 3.206, 23.81], [9.043, 3.202, 23.818], [2.041, 9.831, 22.327], [2.038, 8.459, 23.799], [0.291, 8.419, 21.846], [7.292, 7.164, 23.435], [0.291, 0.446, 22.04], [9.041, 4.574, 22.344], [7.301, 3.165, 21.857], [5.538, 8.46, 23.805], [5.506, 7.279, 19.353], [3.792, 8.42, 21.847], [2.069, 4.434, 20.293], [1.888, 5.475, 17.089], [3.525, 9.437, 18.058], [1.924, 0.263, 16.705], [7.189, 9.24, 16.025], [9.086, 9.706, 15.738], [7.296, 8.414, 21.849], [3.791, 5.692, 22.05], [3.894, 1.387, 19.41], [3.795, 0.446, 22.043], [5.542, 4.58, 22.341], [2.044, 3.205, 23.81], [0.076, 1.422, 19.294], [7.63, 1.636, 19.096], [5.107, 1.882, 13.902], [0.29, 7.166, 23.432], [0.223, 4.824, 18.13], [3.82, 8.292, 19.658], [9.04, 0.759, 23.856], [9.072, 7.217, 19.218], [7.294, 5.692, 22.049], [2.039, 4.578, 22.339], [3.794, 3.167, 21.854], [1.351, 8.876, 15.015], [5.728, 8.273, 14.923], [3.923, 0.184, 15.174], [10.068, 2.875, 14.515], [8.016, 7.858, 12.41], [3.515, 3.224, 14.334], [5.723, 0.677, 18.542], [5.812, 0.143, 16.544], [4.443, 6.613, 14.692], [7.475, 9.481, 18.123], [8.766, 4.417, 16.128], [0.561, 4.442, 13.541], [1.861, 4.572, 15.386], [3.089, 7.055, 16.324], [0.386, 6.958, 16.626], [8.138, 7.318, 16.176], [6.238, 8.875, 12.863], [0.295, 9.495, 18.16], [0.334, 0.633, 14.73], [9.868, 7.887, 14.745]]}, "structure_after_r2SCAN": {"cell_angstrom": [10.5, 10.5, 29.0], "elements": "O O O O O Si Si O Si Si Si Si O O O O O O Si O O O Si O Si Si O Si Si O O O O O O Si O O O O Si O O O O Si Si Si O O O Si Si Si O O O O O O O Si O O O Si O O Si Si O O Hf Hf O Hf Hf O Hf O O O O O Hf O O O O Hf O O Hf Hf Hf Hf Hf O Hf O O Hf Hf O O O O O O O O Hf O O Hf O Hf O O O O O Hf O O Hf O O O O O Hf O O O O Hf O Hf O O O Hf O O O Pm O O Lu Lu O Lu O O Lu O O O O Lu O Pm Lu", "tags": "11100010101011010011110001001100010111001110101101010011110111000111000021212112221112111112212111112221211122222222222121111112212221112112122211111111111111111111", "positions_angstrom": [[7.325, 0.507, 9.783], [1.035, 8.011, 9.329], [1.353, 9.438, 11.769], [3.056, 2.138, 5.256], [9.836, 2.84, 7.549], [6.588, 8.017, 8.506], [8.585, 6.628, 11.848], [6.633, 6.939, 7.302], [2.63, 8.24, 9.187], [5.746, 5.693, 6.814], [8.711, 3.142, 15.308], [9.728, 3.36, 5.995], [9.532, 9.717, 10.415], [7.301, 2.643, 14.628], [7.892, 8.933, 8.351], [6.932, 10.555, 13.972], [4.562, 0.267, 6.424], [6.863, 2.815, 7.489], [5.866, 6.322, 11.197], [10.343, 1.205, 11.939], [8.647, 2.656, 10.35], [6.246, 7.378, 9.977], [1.737, 2.535, 6.09], [1.404, 1.349, 7.166], [3.181, 6.99, 6.669], [0.506, 6.539, 9.802], [0.522, 5.616, 8.498], [4.098, 9.515, 7.29], [10.339, 10.079, 11.778], [3.887, 9.614, 12.846], [2.936, 9.624, 8.442], [5.341, 8.984, 8.179], [10.031, 4.957, 6.12], [9.719, 9.68, 13.192], [1.696, 6.51, 6.268], [10.195, 2.456, 10.877], [3.39, 8.325, 10.609], [2.791, 7.217, 12.748], [3.284, 7.019, 8.304], [5.412, 4.876, 8.175], [6.547, 1.621, 13.632], [0.553, 1.854, 9.618], [0.223, 3.788, 11.514], [1.871, 3.975, 6.858], [4.409, 5.593, 10.9], [6.883, 3.196, 5.894], [2.986, 5.881, 11.69], [4.485, 3.823, 16.659], [3.531, 8.483, 6.167], [2.71, 4.727, 12.753], [0.426, 2.668, 5.134], [2.786, 8.762, 12.067], [5.512, 3.273, 8.289], [0.095, 1.511, 8.121], [9.573, 6.644, 10.528], [9.587, 6.291, 13.123], [1.706, 5.994, 10.743], [4.806, 4.763, 15.354], [6.562, 4.777, 5.765], [6.907, 1.778, 12.05], [7.316, 5.584, 11.484], [8.574, 10.142, 9.172], [9.449, 0.382, 8.024], [4.343, 6.039, 6.089], [8.344, 2.953, 5.287], [7.183, 1.986, 10.479], [5.9, 2.771, 9.802], [5.436, 6.99, 12.615], [0.892, 5.282, 6.96], [4.426, 1.811, 6.047], [4.299, 2.592, 7.47], [5.72, 2.302, 5.199], [7.064, 2.068, 23.154], [0.154, 3.569, 19.356], [1.811, 0.925, 23.574], [1.626, 8.702, 16.684], [3.564, 2.075, 23.154], [5.337, 9.816, 19.909], [-0.01, 8.412, 19.492], [1.808, 6.178, 23.582], [0.061, 3.328, 21.575], [8.811, 8.618, 23.523], [1.77, 7.497, 18.729], [2.163, 1.597, 13.926], [3.491, 3.523, 19.388], [5.316, 0.924, 23.577], [7.269, 5.211, 17.976], [3.713, 2.532, 16.077], [1.788, 2.866, 18.265], [8.926, 0.557, 17.93], [8.855, 9.764, 19.9], [0.059, 5.854, 21.767], [3.559, 7.328, 23.152], [1.828, 0.836, 18.409], [8.812, 9.986, 22.045], [7.003, 3.756, 19.244], [7.002, 8.396, 19.465], [5.256, 4.425, 20.002], [8.772, 6.087, 17.121], [8.838, 4.304, 19.954], [8.809, 6.176, 23.585], [0.061, 2.071, 23.155], [5.313, 9.989, 22.049], [5.448, 3.149, 17.799], [5.311, 6.18, 23.581], [1.811, 9.85, 19.963], [9.164, 2.107, 16.493], [3.487, 4.755, 17.628], [7.064, 0.603, 21.757], [5.311, 3.367, 23.529], [8.812, 3.363, 23.537], [1.81, 9.992, 22.045], [1.808, 8.62, 23.518], [0.06, 8.58, 21.565], [7.062, 7.325, 23.154], [0.06, 0.606, 21.759], [8.811, 4.735, 22.062], [7.071, 3.326, 21.576], [5.308, 8.621, 23.524], [5.299, 7.44, 19.076], [3.562, 8.58, 21.566], [1.827, 4.578, 20.008], [1.684, 5.566, 16.878], [3.314, 9.566, 17.757], [1.715, 0.44, 16.453], [6.989, 9.444, 15.842], [8.936, 10.061, 15.926], [7.066, 8.575, 21.567], [3.56, 5.853, 21.769], [3.658, 1.535, 19.158], [3.565, 0.606, 21.761], [5.311, 4.741, 22.059], [1.813, 3.366, 23.529], [-0.127, 1.545, 18.975], [7.46, 1.782, 18.746], [4.96, 1.815, 13.719], [0.06, 7.327, 23.151], [-0.028, 4.97, 17.871], [3.614, 8.454, 19.396], [8.81, 0.92, 23.575], [8.819, 7.368, 18.916], [7.063, 5.852, 21.768], [1.808, 4.739, 22.058], [3.563, 3.328, 21.572], [1.223, 9.048, 14.801], [5.504, 8.454, 14.795], [3.678, 0.261, 15.021], [9.835, 2.95, 14.142], [7.896, 8.024, 12.247], [3.385, 3.226, 14.085], [5.524, 0.853, 18.288], [5.579, 0.308, 16.292], [4.306, 6.723, 14.592], [7.191, 9.661, 17.905], [8.727, 4.708, 15.652], [0.409, 4.601, 13.408], [1.679, 4.618, 15.215], [2.885, 7.141, 16.133], [0.202, 7.099, 16.382], [7.989, 7.549, 15.898], [6.071, 9.012, 12.723], [0.153, 9.631, 17.93], [0.183, 0.851, 14.66], [9.709, 8.058, 14.586]]}, "notes_on_the_results": {"known_limit": "Where our DFT code holds a lanthanide's 4f shell in the core, it uses pslibrary's PAW files with an added f projector. That projector was set by agreement with VASP, so a repeat in VASP isn't wholly independent. "}, "run_times": ["melt and quench of 2 cells with the learned potential PET-MAD, 64 runs (164 atoms): 2,552 to 5,030 s each on 4 vCPUs (AMD EPYC, Intel Xeon).", "r²SCAN relaxation in our DFT code, 128 runs (164 atoms): 147 to 1,136 s each on 16 vCPUs (AMD EPYC, Intel Xeon).", "HSE06 single point in our DFT code, 4 runs (164 atoms): 464 to 1,301 s each on 16 vCPUs (AMD EPYC, Intel Xeon)."]}